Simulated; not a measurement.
{"formula": "Yb2FeS4", "space_group": "Fd-3m", "property": "plasma frequency and Fermi velocity", "method": {"name": "r²SCAN", "program": "The DFT code and BoltzTraP2 26.3.1", "known_error": "In our tests on 28 metals, its plasma frequencies missed the measured ones by 13% in the median and were mostly too high, most of all in the magnets Fe and FeSn, at 1.7 and 2.6 times the measured."}, "notes": ["BoltzTraP2 interpolated the bands from 72 irreducible k-points. The sums over the Fermi surface are at 300 K, without spin–orbit coupling. The plasma frequency is Drude's, unscreened. All electrons are taken to have one mean free path λ, which isn't calculated. Correlations that make electrons heavier are left out.", "These are the figures of the magnetic order that is given, and can change much with that order.", "The remaining notes are on the crystal's structure and ground state.", "r²SCAN binds trivalent Yb too weakly, by about 0.6 eV for each Yb atom beyond its usual error, and divalent YbCl₂ by 0.4, in our tests against measurement. It also puts Yb's filled 4f levels too high, which narrows the gap of a compound of divalent Yb or closes it.", "r²SCAN can give a metal moments that are too large, or that the real one lacks, and can choose the wrong order."], "caution": "The crystal's structure or ground state is in some doubt; see the notes after the results.", "structure": {"origin_choice": 2, "cell": {"a": 10.84}, "sites": [["Yb", "16c", 0, 0, 0], ["Fe", "8b", 0.375, 0.375, 0.375], ["S", "32e", 0.2515, 0.2515, 0.2515]], "relaxed_in": "r²SCAN", "starting_structure": "a measured one from the Crystallography Open Database"}, "values": {"plasma_frequency_eV": 0.28, "rms_fermi_velocity_1e5_m_per_s": 0.29, "resistivity_times_mean_free_path_1e-16_ohm_m2": 249, "spin_polarisation_of_current_percent": -100}, "ground_state": {"method": "r²SCAN", "program": "dft", "energy_above_hull_meV_per_atom": 46, "magnetic_order": "ferromagnetic"}, "notes_on_the_results": {"notes": ["The mean plasma frequency is 0.00 eV for the majority spin and 0.28 eV for the minority spin, which add in squares. In these sums the two spins have 0.00 and 0.79 states per eV and atom. With one relaxation time, the current's spin polarisation is 100%, in favour of the minority spin.", "The remaining notes are on the crystal's structure and ground state.", "With an open 4f shell on Yb, the crystal may really have a gap: in our tests r²SCAN left none in NaYbS₂, to which HSE06 gave 2.2 eV.", "Spin–orbit coupling takes the ground state's density of states at the Fermi level from 1.01 to 1.45 per eV per atom. So large a change may come from a sharp peak, and is then unreliable."]}, "run_times": {"this_property": ["r²SCAN single point with band energies, 5 runs (14 atoms, 7×7×7 k-mesh, spin-polarised): from 29 s (bands at 16 k-points) to 86 s (bands at 320 k-points) on 16 vCPUs (AMD EPYC), summing to 4.6 min.", "BoltzTraP2, band interpolation and Boltzmann transport, 3 runs (14 atoms, 14 bands): from 7 s (16 irreducible k-points) to 7 s (72 irreducible k-points) on 4 vCPUs (AMD EPYC), summing to 21 s.", "Together these used 76 vCPU-minutes."]}}